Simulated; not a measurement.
{"formula": "Cs2CeInBr6", "space_group": "Pmmn", "property": "magnetic ground state among collinear orders", "method": {"name": "r²SCAN+U (U = 1 eV on Ce)", "program": "dft", "known_error": "On oxides and halides of Ce and uranium we have tested it on only two measured magnets, which are too few to give its error."}, "notes": ["The moments are spins alone, and a site's is that within a sphere whose radius is about 0.4 of its atom's shortest bond.", "The electrons with a U may settle in several states, and this is the lowest that a search found in this cell. The moment on Ce is the spin alone, without the orbital moment, which opposes the spin and is usually larger.", "In our tests on UO₂, CeO₂ and CeF₃, the gap in r²SCAN+U was about 1 to 3 eV too narrow (against the measured gaps in Chen and Kaltsoyannis, J. Phys. Chem. C 126, 11426, 2022; Lukens et al., Chemical Science, 2023; and Itoh et al., Journal of Luminescence, 2009)."], "caution": "Some of these results are doubtful; see the notes after them.", "structure": {"origin_choice": 2, "cell": {"a": 8.235, "b": 12.038, "c": 9.044}, "sites": [["Cs", "4e", 0.25, 0.5287, 0.2005], ["Ce", "2a", 0.25, 0.25, 0.7835], ["In", "2b", 0.25, 0.75, 0.7154], ["Br", "4e", 0.25, 0.0087, 0.7938], ["Br", "4f", 0.0059, 0.25, 0.0191], ["Br", "4f", 0.5114, 0.25, 0.5712]], "relaxed_in": "r²SCAN+U (U = 1 eV on Ce)", "starting_structure": "a calculated one from the Alexandria database"}, "values": {"magnetic_order": "ferromagnetic", "kind_of_order_is_decided_in_this_method": false, "net_moment_μB_per_formula_unit": 1.0, "magnetisation_T": 0.026, "site_moments_μB": {"Ce": 1.01}, "list_of_orders": [{"order": "spins opposed in none of the Ce–Ce pairs at 8.23 Å, none at 8.28 Å and all at 8.91 Å", "energy_meV_per_magnetic_atom": -0.1}, {"order": "spins opposed in none of the Ce–Ce pairs at 8.23 Å, all at 8.28 Å and none at 8.91 Å", "energy_meV_per_magnetic_atom": -0.1}, {"order": "spins opposed in none of the Ce–Ce pairs at 8.23 Å, half at 8.28 Å and half at 8.91 Å", "energy_meV_per_magnetic_atom": -0.1}, {"order": "spins opposed in none of the Ce–Ce pairs at 8.23 Å, all at 8.28 Å and all at 8.91 Å", "energy_meV_per_magnetic_atom": 0.0}, {"order": "spins opposed in all of the Ce–Ce pairs at 8.23 Å, half at 8.28 Å and half at 8.91 Å", "energy_meV_per_magnetic_atom": 0.0}, {"order": "parallel spins", "energy_meV_per_magnetic_atom": 0}]}, "ground_state": {"method": "r²SCAN+U", "program": "dft", "energy_above_hull_meV_per_atom": 40}, "notes_on_the_results": {"notes": ["By their coarse meshes of k-points, the list's energies can be several meV off.", "The magnetic order is undecided, since the lowest states are too close to rank with confidence. One of them has opposed spins and no net moment, and the values are for another. The spins lie 8.2 Å or more apart and hardly couple, so they would be paramagnetic at all but the lowest temperatures.", "This is the lowest state found from seven collinear starts. The list's distances and energies, per Ce, are from rougher runs with fewer k-points, on the structure relaxed from parallel spins. The differences below zero are too small for those runs to tell, and the lowest had no final run. The list leaves out the state without moments, which lies at +983."]}}